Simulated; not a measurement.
{"formula": "GeSb2Te4", "space_group": "Pbam", "property": "Mössbauer parameters", "of": {"nucleus": "121Sb"}, "method": {"name": "r²SCAN+rVV10", "program": "dft", "known_error": "In our tests its isomer shifts missed 16 measured ones by 0.5 mm/s on average, and its quadrupole couplings missed 83 measured ones of various elements, three of them Sb's, by 10% in the median."}, "notes": ["The parameters are for atoms at rest. Velocities are for the γ ray of 37.13 keV. The coupling is eQVzz, for the ground level's tabulated quadrupole moment Q of −543 mb (Stone, IAEA, INDC(NDS)-0833, 2021).", "The isomer shift is against InSb, from the density at the nucleus by a straight line that is fitted to the measured shifts of 16 sites. In our tests that line put InSb itself at +0.47 mm/s, and not at zero. How well it ranks similar crystals hasn't been tested.", "Spin–orbit coupling is left out, which can move the gradients at and beside Sb and Te. In our tests it moved some heavy elements' by next to nothing, and Bi's in Bi₂Se₃ by over half.", "The remaining notes are on the crystal's structure and ground state.", "The ground state's two gaps alone don't show whether spin–orbit coupling has inverted the bands.", "Without spin–orbit coupling, a narrow gap in r²SCAN+rVV10 of a compound of Sb, Te, Hg or Tl can be too wide as well as too narrow."], "caution": "The crystal's structure or ground state is in some doubt; see the notes after the results.", "values": {"sites": {"Sb": {"isomer_shift_mm_per_s": -4.31, "quadrupole_coupling_mm_per_s": 8.02, "Vzz_1e21_V_per_m2": -18.3, "asymmetry": 0.15, "Vzz_axis": "at 36° to its shortest bond (to Te)"}}}, "structure": {"cell": {"a": 8.022, "b": 14.026, "c": 4.152}, "sites": [["Ge", "2a", 0, 0, 0], ["Sb", "4h", 0.1686, 0.3593, 0.5], ["Te", "4g", 0.1021, 0.8003, 0], ["Te", "4h", 0.2444, 0.0512, 0.5]], "relaxed_in": "r²SCAN+rVV10", "starting_structure": "a calculated one from the Alexandria database"}, "ground_state": {"method": "r²SCAN+rVV10", "program": "dft", "energy_above_hull_meV_per_atom": 83, "magnetic_order": "none"}, "notes_on_the_results": {"notes": ["By Löwdin's projections, Sb's valence shell holds 1.87 s and 2.85 p electrons, of which the p orbital along the axis of Vzz holds 1.06 electrons, and the two across it 0.89 each on average. These counts move charge from anions to cations, so they compare only between sites with like neighbours, and to about 0.03 electron. In our tests an imbalance of under 0.2 electron followed the gradient poorly. In a few test crystals an s electron was worth about −19 mm/s of shift, and a p electron +1.", "The remaining notes are on the crystal's structure and ground state.", "Another structure of this formula, one from Alexandria in space group R-3m, whose strongest bonds, judged by their lengths, form layers, lies 75 meV per atom below the crystal."]}, "run_times": {"this_property": ["r²SCAN+rVV10 single point with electric field gradients (14 atoms, 84 k-points): 31 s on 4 vCPUs (AMD EPYC).", "r²SCAN+rVV10 single point (14 atoms, 84 k-points): 43 s on 4 vCPUs (AMD EPYC).", "Together these used 4.9 vCPU-minutes."]}}